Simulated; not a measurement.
{"formula": "AmZrO3", "space_group": "Pnma", "property": "altermagnetism and spin splitting", "method": {"name": "r²SCAN", "program": "dft", "known_error": "Its classing of a given order agreed with a second analysis for all 137 antiferromagnets in our tests, so it is as sure as the calculated order and structure."}, "notes": ["The values leave out spin–orbit coupling.", "The remaining notes are on the crystal's structure and ground state.", "Nearly all the compounds of Am from which the hull is built are copies of like elements' compounds, so a missing competing phase is likelier than usual.", "A partly filled 5f shell has several states in r²SCAN, and a calculation can end in one that is up to 0.1 eV per atom above the lowest, with another gap and another ranking of the magnetic orders. In our tests against measurement, r²SCAN bound trivalent americium too weakly, by about 0.8 eV for each Am atom, and tetravalent by 0.4. So it can make americium divalent where it really isn't.", "The moments on americium are the spins alone, without the orbital moment. In trivalent americium, the usual kind, the orbital moment cancels the spin, so americium may really have no moment.", "r²SCAN puts the filled 5f levels of americium too high and the empty ones too low, so the real gap may be much wider than r²SCAN's, as it was by 1.5 to 2 eV in our tests of three dioxides.", "The ground state's two gaps alone don't show whether spin–orbit coupling has inverted the bands.", "With spin–orbit coupling a gap in r²SCAN is usually too narrow, unless the bands are inverted, so it needn't be nearer the real one than the gap without.", "r²SCAN can choose the wrong magnetic order, or give one to a crystal that really has none."], "values": {"is_altermagnet": false, "largest_spin_moment_within_a_sphere_μB": 6.09, "best_other_order_less_best_altermagnet_meV_per_magnetic_atom": -15}, "structure": {"cell": {"a": 5.858, "b": 8.18, "c": 5.76}, "sites": [["Am", "4c", 0.0454, 0.25, 0.4855], ["Zr", "4a", 0, 0, 0], ["O", "4c", 0.4768, 0.25, 0.592], ["O", "8d", 0.2131, 0.5497, 0.712]], "relaxed_in": "r²SCAN", "starting_structure": "a guess, made by putting other elements into another crystal's structure, with its cell estimated from like compounds, by learned potentials and a fit to DFT's volumes"}, "ground_state": {"method": "r²SCAN", "program": "dft", "energy_above_hull_meV_per_atom": 0, "magnetic_order": "antiferromagnetic"}, "notes_on_the_results": {"notes": ["In the calculated order, spins are opposed in all of the Am–Am pairs at 3.99 Å and in all at 4.13 Å. The real crystal's pattern can be another.", "It isn't an altermagnet, since an inversion takes one spin's atoms to the other's, which makes the two spins' bands the same at every k-point. Of the orders that were searched, the best altermagnet lies 15 meV per Am higher. That compares the best order of each sort on the structure and k-points of the search's rougher runs, and so leaves out what each gains by relaxing."]}}